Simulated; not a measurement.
{"formula": "C10H8I2N2Zn", "space_group": "C2/c", "property": "effective masses", "method": {"name": "r²SCAN+rVV10 without spin–orbit coupling or phonons, as the bare bands' conductivity masses, averaged over each edge's carriers at 300 K", "program": "The DFT code and BoltzTraP2 26.3.1"}, "notes": ["A carrier's mass is the harmonic mean over directions.", "The distance to the next band is the least at one k-point, among the states within 0.1 eV of the edge.", "A density-of-states mass gives the effective density of states at 300 K, and can lie under the conductivity mass where a band isn't parabolic.", "Spin–orbit coupling on its heavy atoms can change the masses markedly.", "Coordinates of k are in the reciprocal axes of the conventional cell.", "The remaining notes are on the crystal's structure and ground state.", "In a crystal of molecules, the gap in r²SCAN+rVV10 was typically 35 to 45% narrower than by G₀W₀ in our tests.", "With spin–orbit coupling a gap in r²SCAN+rVV10 is usually too narrow, so it needn't be nearer the real one than the gap without."], "caution": "Some of these results are doubtful; see the notes after them.", "values": {"electron_mass_mₑ": 4.5, "electron_masses_by_direction_mₑ": {"at 7° from a": 2.0, "along b": 6.8, "at 7° from the normal to the ab plane": 25}, "electron_density_of_states_mass_mₑ": 5.3, "effective_density_of_conduction_states_at_300_K_per_cm3": 3.1e+20, "conduction_bottom_at": "Γ", "distance_to_the_next_conduction_band_eV": 0.0, "hole_mass_mₑ": 9.7, "hole_masses_by_direction_mₑ": {"along b": 5.1, "at 16° from a": 15, "at 16° from the normal to the ab plane": 22}, "hole_density_of_states_mass_mₑ": 6.0, "effective_density_of_valence_states_at_300_K_per_cm3": 3.7e+20, "valence_top_at": "zone-boundary point k = (1, 0, −1)", "distance_to_the_next_valence_band_eV": 0.0}, "structure": {"cell": {"a": 15.704, "b": 8.179, "c": 12.808, "beta": 129.44}, "sites": [["N", "8f", 0.0567, 0.1548, 0.206], ["H", "8f", 0.0445, 0.2546, 0.7156], ["H", "8f", 0.1297, 0.2904, 0.1464], ["H", "8f", 0.1488, 0.2317, 0.6313], ["H", "8f", 0.1952, 0.0466, 0.0982], ["Zn", "4e", 0, 0.3433, 0.25], ["C", "8f", 0.0319, 0.0062, 0.2257], ["C", "8f", 0.0649, 0.1356, 0.7003], ["C", "8f", 0.1138, 0.1674, 0.1618], ["C", "8f", 0.1239, 0.1223, 0.6538], ["C", "8f", 0.1493, 0.0314, 0.1345], ["I", "8f", 0.1512, 0.5003, 0.4618]], "relaxed_in": "r²SCAN+rVV10", "starting_structure": "a measured one from the Crystallography Open Database"}, "ground_state": {"method": "r²SCAN+rVV10", "program": "dft", "energy_above_hull_meV_per_atom": 187, "magnetic_order": "none"}, "notes_on_the_results": {"notes": ["HSE06 puts the valence top at Γ, so the holes' masses may differ from these."], "on_the_method": {"known_error": "We have no test on crystals of molecules or on bands as narrow as its electrons' and holes', whose masses depend strongly on the functional, and whose real carriers often hop as small polarons."}}, "run_times": {"this_property": ["r²SCAN+rVV10 single point with band energies, 5 runs (46 atoms, 18 k-points): from 24 s (bands at 33 k-points) to 89 s (bands at 320 k-points) on 16 vCPUs (Intel Xeon), summing to 4.6 min.", "BoltzTraP2, band interpolation and Boltzmann transport (46 atoms, 10 bands, 325 irreducible k-points): 6 s on 4 vCPUs (AMD EPYC).", "Together these used 74 vCPU-minutes."]}}